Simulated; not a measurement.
{"formula": "LaMgInBi3", "space_group": "P2_1/m", "property": "optical response and colour of a metal", "method": {"name": "r²SCAN+rVV10", "program": "dft", "known_error": "In our tests on 21 metals, its reflectance near 633 nm missed the measured one by 4 percentage points in the median, but by 19 to 28 in copper, TiN and AuAl₂, and in an earlier test by 38 in VN."}, "notes": ["The spectrum is that of independent particles, without local fields or spin–orbit coupling. The free electrons' damping isn't calculated, but taken as 0.1 eV. The transitions between bands are smeared by 0.1 eV, and their lifetimes, which would smooth peaks and dips, are left out.", "A reflectance is a flat surface's at normal incidence, and the colour is that of its mirror reflection in daylight. They and ε are means over polarisations. The film is free-standing and has that mean ε, and the sunlight is AM1.5G. The sphere is far smaller than the wavelength, and a value for a range is a mean over photon energy.", "r²SCAN+rVV10 misplaces the f levels of La, so the transitions from or to them are unreliable.", "The lowest plasmon is taken as the first energy at which ε₁ rises through zero with an ε₂ under 2, or under 5 if that zero is sharp. The strongest peak of energy loss can lie far higher. Over 8 eV ε₁ often grazes zero, so the plasmon can be many eV wide, and another zero could have counted. Its energy hasn't been tested against measurement."], "values": {"unscreened_plasma_energy_of_free_electrons_eV": 3.32, "least_unscreened_plasma_energy_over_polarisations_eV": 1.34, "polarisation_of_plasmon_and_onset": "in the direction in which the crystal conducts best", "lowest_plasmon_eV": 11.28, "interband_onset_eV": null, "reflectance_percent": {"450 nm": 56, "550 nm": 54, "633 nm": 52, "650 nm": 52}, "permittivity_at_633_nm": {"ε1": 10, "ε2": 24}, "interband_ε2": {"0.5 eV": 29, "0.75 eV": 16, "1 eV": 13, "1.25 eV": 14, "1.5 eV": 18, "2 eV": 23, "3 eV": 19, "5 eV": 6.9}, "colour_CIELAB": {"L*": 78, "a*": -1, "b*": -2, "C*": 3}, "sunlight_absorbed_by_an_opaque_piece_percent": 46, "daylight_through_a_10_nm_film_percent": 18, "width_of_hyperbolic_range_eV": 0.63, "absorption_of_a_small_sphere_in_water_um2_per_um3": {"400 to 700 nm": 10, "700 to 1350 nm": 4.1}, "mean_interband_ε2_from_800_to_2500_nm": 16}, "structure": {"cell": {"a": 6.958, "b": 4.653, "c": 11.656, "beta": 99.83}, "sites": [["La", "2e", 0.2242, 0.25, 0.3032], ["Mg", "2e", 0.6597, 0.25, 0.0921], ["In", "2e", 0.1339, 0.25, 0.6248], ["Bi", "2e", 0.053, 0.25, 0.8661], ["Bi", "2e", 0.5612, 0.25, 0.8353], ["Bi", "2e", 0.689, 0.25, 0.4716]], "relaxed_in": "r²SCAN+rVV10", "starting_structure": "a calculated one from the Alexandria database"}, "ground_state": {"method": "r²SCAN+rVV10", "program": "dft", "energy_above_hull_meV_per_atom": 61, "magnetic_order": "none"}, "notes_on_the_results": {"notes": ["The free electrons' plasma energy is 3.32 eV (5.2 along a, 2.1 along b and 1.3 perpendicular to the ab plane). The plasmon is given for light polarised in the direction in which the crystal conducts best. That polarisation's ε₁ first rises through zero at 1.39 eV, but with an ε₂ of 16 that is too damped to count as a plasmon. The lowest zero that is sharp, or has little loss, is the plasmon at 11.28 eV.", "Up to 8 eV, the mean ε₂ of the transitions between bands has a local peak of 25 at 2.4 eV. For light polarised in the direction in which the crystal conducts best, the ε₂ of the transitions between bands is already over 1 at 0.3 eV, the lowest energy that is looked at, so no onset is given. A clear window, in which it stays under 1 just above the plasmon, is looked for only where the plasmon lies under 5 eV.", "At 633 nm, depending on the polarisation, the reflectance runs from 51 to 53%, a contrast of 2 points.", "The absorption of a small sphere of it in water has no strong, clear peak between 0.5 and 5 eV, but rises to 76 μm² per μm³ by 5 eV. The sphere's plasmon needs ε₁ near −3.5 and a small ε₂.", "From 0.40 eV to 1.03 eV the crystal is hyperbolic: ε₁ is negative for one polarisation and positive for another, and in both larger in size than ε₂. The loss matters least at 0.84 eV, where ε is −38 + 24i along a and 20 + 7.0i perpendicular to the ab plane. Its lower end is set by the positive ε₁, and just beyond it ε is 13 + 13i perpendicular to the ab plane. Its upper end is set by the negative ε₁, and just beyond it ε is −16 + 16i along a."]}, "run_times": {"this_property": ["r²SCAN+rVV10 single point with independent-particle optics (12 atoms, 168 k-points, 84-point k-mesh for the optics, 205 bands, k·p interpolation between the k-points): 66 s on 16 vCPUs (AMD EPYC)."]}}